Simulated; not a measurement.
{"formula": "Rb2Li3Br5", "space_group": "C2/m", "property": "Bader charges", "method": {"name": "r²SCAN+rVV10, with Bader's analysis of the density", "program": "our DFT code", "known_error": "In our tests on over 100 crystals, our DFT code's and VASP's mean charges of an element differed by 0.01 e in the median, and by about 0.3 e at most, in perchlorates, where our DFT code's match a calculation with all the electrons."}, "notes": ["A Bader charge is not an oxidation state: in a salt it's usually smaller, and in an alloy it also counts how the atoms share the space.", "Our own script averages the atoms' charges, and gives any maximum of the density on a bond between two like atoms of a non-metal or metalloid to those atoms.", "The remaining notes are on the crystal's structure and ground state.", "The gap of a halide in r²SCAN+rVV10 is typically 25 to 35% too narrow, by our tests."], "values": {"mean_charges_e": {"Rb": 0.84, "Li": 0.9, "Br": -0.88}, "mean_basin_volumes_Å3": {"Rb": 27.9, "Li": 3.9, "Br": 42.7}}, "structure": {"cell": {"a": 14.83, "b": 4.259, "c": 9.922, "beta": 116.35}, "sites": [["Rb", "4i", 0.183, 0, 0.7317], ["Li", "2a", 0, 0, 0], ["Li", "4i", 0.4433, 0, 0.7006], ["Br", "2d", 0, 0.5, 0.5], ["Br", "4i", 0.146, 0, 0.3049], ["Br", "4i", 0.3974, 0, 0.0625]], "relaxed_in": "r²SCAN+rVV10", "starting_structure": "a calculated one from the Alexandria database"}, "ground_state": {"method": "r²SCAN+rVV10", "program": "our DFT code", "energy_above_hull_meV_per_atom": 1, "magnetic_order": "none"}, "run_times": {"this_property": ["Our DFT code, r²SCAN+rVV10 single point with Bader charges (10 atoms, 144 k-points): 8 s on 16 vCPUs (Intel Xeon)."]}}